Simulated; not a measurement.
{"formula": "SrLa3Ru", "space_group": "Cmmm", "property": "orbital make-up of the electronic states", "method": {"name": "r²SCAN, with Löwdin's projections of the states", "program": "our DFT code", "known_error": "In our tests on 61 crystals, our DFT code and VASP agreed within 0.05 eV on a centre and 1 point on a share nine times in ten, but another choice of orbitals often changes a share by 10 to 60% of itself, and typically moves a centre by 0.1 eV, or by 0.3 for an early metal's d and 0.7 for a metal's p."}, "notes": ["Our DFT code projects the states on free atoms' orbitals, made orthogonal by Löwdin's method, and our own script averages over energy, so counts and shares are approximate.", "A shell's centre is the mean energy of the middle 80% of its filled states, over all its element's atoms, and its marks are the means around their 10% and 90% points. Its count includes its share of the bonds, so a formally empty shell has one too.", "Energies are from the Fermi level, and states are counted down to −12 eV, or −17 for La 5d. A shell may have gaps between its marks, so its centre is a mean and needn't be a level. Weight in a distant band can pull a mark far out, and the centre too.", "Densities of states are of both spins, and are converged to about 5%, except beside narrow peaks and in dips. Those at the Fermi level are averaged over about 0.1 eV, so beside a steep edge they take in its tail.", "The rest of the states lies in shells that aren't named, such as most elements' outer s, or in no orbital, as between the atoms. Most metals' empty p shells aren't projected on, so their neighbours' counts and shares take in part of that weight.", "The empty d shell of Sr is projected on for the shares, and not for the counts.", "The d shells of Sr and La are wide enough to take in part of the neighbours' states, so their weight in the filled states and at the Fermi level can be too high.", "The f shell of La is empty in the free atom, so its count is mixed in from other states, and its weight in the filled states and at the Fermi level depends much on the projection."], "values": {"filled_shells": {"La 5d": {"electrons_per_atom": 2.2, "centre_eV": -1.53, "lower_mark_eV": -2.9, "upper_mark_eV": -0.2}, "La 4f": {"electrons_per_atom": 0.2, "centre_eV": -1.68, "lower_mark_eV": -2.7, "upper_mark_eV": -0.2}, "Ru 4d": {"electrons_per_atom": 7.4, "centre_eV": -2.46, "lower_mark_eV": -3.0, "upper_mark_eV": -1.5}}, "states_at_the_fermi_level_per_eV_per_atom": 1.02, "mean_states_per_eV_per_atom_in_ranges_from_the_fermi_level": {"−1.5 to 0 eV": 0.86, "−0.3 to 0 eV": 0.83, "0 to 0.3 eV": 1.39, "0 to 1.5 eV": 1.66}, "shares_at_the_fermi_level_percent": {"La 5d": 62, "Sr 4d": 13, "La 4f": 5, "Ru 4d": 4, "the rest": 15}, "states_at_the_fermi_level_per_eV_per_atom_of_its_element": {"Sr 4d": 0.67, "La 5d": 1.06, "La 4f": 0.089, "Ru 4d": 0.21}}, "structure": {"cell": {"a": 8.21, "b": 16.23, "c": 5.706}, "sites": [["Sr", "4i", 0, 0.1253, 0], ["La", "4f", 0.25, 0.25, 0.5], ["La", "4h", 0.2702, 0, 0.5], ["La", "4i", 0, 0.3738, 0], ["Ru", "4j", 0, 0.3598, 0.5]], "relaxed_in": "r²SCAN", "starting_structure": "a calculated one from the Alexandria database"}, "ground_state": {"method": "r²SCAN", "program": "our DFT code", "energy_above_hull_meV_per_atom": 55, "magnetic_order": "none"}, "notes_on_the_results": {"notes": ["Within 1.5 eV of the Fermi level the density of states, per eV and atom and averaged over about 0.1 eV, is highest (2.00) at +0.90 eV. Within 1.5 eV of the Fermi level it is lowest (0.65) at −0.40 eV."]}, "run_times": {"this_property": ["Our DFT code, r²SCAN single point with density of states, 2 runs (10 atoms, 150 k-points, 972-point k-mesh for the density of states): 42 to 44 s each on 16 vCPUs (AMD EPYC).", "Of these, the runs added for the analysis of the shells (methods run: r²SCAN) used 11 vCPU-minutes.", "Of these, the runs added for the analysis of the Fermi level (methods run: r²SCAN) used 12 vCPU-minutes.", "A calculation may also rest on runs that weren't added for it."]}}